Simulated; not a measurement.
{"formula": "HgI2", "space_group": "P4_2/nmc", "property": "effective masses", "method": {"name": "r²SCAN+rVV10 without spin–orbit coupling or phonons, as the bare bands' conductivity masses, averaged over each edge's carriers at 300 K", "program": "The DFT code and BoltzTraP2 26.3.1", "known_error": "In our tests against HSE06 with spin–orbit coupling, r²SCAN's mean masses were 8% off for the electrons of 12 semiconductors and 13% off for the holes of nine, which were mostly too light."}, "notes": ["A carrier's mass is the harmonic mean over directions.", "The distance to the next band is the least at one k-point, among the states within 0.1 eV of the edge.", "Spin–orbit coupling on its heavy atoms can change the masses markedly.", "Spin–orbit coupling splits a degenerate valence top, and can make the holes' density-of-states mass lighter.", "The remaining notes are on the crystal's structure and ground state.", "The gap of a halide in r²SCAN+rVV10 is typically 25 to 35% too narrow, by our tests.", "With spin–orbit coupling a gap in r²SCAN+rVV10 is usually too narrow, so it needn't be nearer the real one than the gap without."], "structure": {"origin_choice": 2, "cell": {"a": 4.4, "c": 12.468}, "sites": [["Hg", "2a", 0.75, 0.25, 0.75], ["I", "4d", 0.25, 0.25, 0.1085]], "relaxed_in": "r²SCAN+rVV10", "starting_structure": "a measured one from the Crystallography Open Database"}, "values": {"electron_mass_mₑ": 0.22, "electron_masses_by_direction_mₑ": {"in the ab plane": 0.21, "along c": 0.26}, "electron_density_of_states_mass_mₑ": 0.21, "effective_density_of_conduction_states_at_300_K_per_cm3": 2.5e+18, "conduction_bottom_at": "Γ", "distance_to_the_next_conduction_band_eV": 1.09, "hole_mass_mₑ": 0.94, "hole_masses_by_direction_mₑ": {"in the ab plane": 0.88, "along c": 1.1}, "hole_density_of_states_mass_mₑ": 1.8, "effective_density_of_valence_states_at_300_K_per_cm3": 6e+19, "valence_top_at": "Γ", "distance_to_the_next_valence_band_eV": 0.0}, "measured": ["Measured on HgI2 (phase not stated): electron mass 0.39 m_e (along c, polaron mass, at 5 K or lower, cyclotron resonance).", "Measured on HgI2 (phase not stated): electron mass 0.37 m_e (single crystal, in the basal plane, 1.2 K, cyclotron resonance).", "Measured on HgI2 (phase not stated): electron mass 0.36 m_e (in the basal plane, polaron mass, at 5 K or lower, cyclotron resonance).", "Measured on HgI2 (phase not stated): hole mass 1.55 m_e (along c, polaron mass, at 5 K or lower, cyclotron resonance).", "Measured on HgI2 (phase not stated): hole mass 1.025 m_e (in the basal plane, polaron mass, at 5 K or lower, cyclotron resonance).", "Measured on HgI2 (phase not stated): hole mass 1.03 m_e (single crystal, in the basal plane, 1.2 K, cyclotron resonance)."], "ground_state": {"method": "r²SCAN+rVV10", "program": "dft", "energy_above_hull_meV_per_atom": 0, "magnetic_order": "none"}, "notes_on_the_results": {"notes": ["Two bands meet at the valence top."]}, "run_times": {"this_property": ["r²SCAN+rVV10 single point with band energies, 2 runs (6 atoms, 36 k-points): 11 s (bands at 40 k-points) and 13 s (bands at 78 k-points) on 4 vCPUs (AMD EPYC).", "r²SCAN+rVV10 single point with band energies, 4 runs (6 atoms, 36 k-points): from 11 s (bands at 131 k-points) to 28 s (bands at 320 k-points) on 16 vCPUs, summing to 71 s.", "BoltzTraP2, band interpolation and Boltzmann transport (6 atoms, 5 bands, 423 irreducible k-points): 16 s on 4 vCPUs (AMD EPYC).", "Together these used 22 vCPU-minutes."]}}